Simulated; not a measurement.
{"formula": "Li3BO3", "space_group": "P2_1/c", "property": "point defect", "of": {"defect": "N on O's site", "site": ["O", "4e", 0.1363, 0.1736, 0.7215]}, "method": {"name": "HSE06 supercell at one k-point, with the atoms held where r²SCAN left them after a search in PBEsol, and corrected for its size, with a higher spin's energy counted from its closed shell's by a second code", "program": "VASP 6.6.1, with our DFT code for the band gap and the permittivities, our DFT code for the energy of a higher spin against its closed shell, and pydefect 0.10.1 for the correction", "known_error": "Only two deep acceptors' levels were checked, which were 0.06 and 0.13 eV deeper than measured. None of those checks against measurement had a state whose energy was counted from its closed shell's by a second code, as one is here."}, "notes": ["The remaining notes are on the crystal's structure and ground state.", "The gap in r²SCAN is typically 20 to 30% too narrow, by our tests."], "caution": "Some of these results are doubtful; see the notes after them.", "values": {"host_band_gap_eV": 7.27, "stable_charges": null, "transition_levels": [{"charges": "+1/0", "above_valence_band_eV": null, "below_conduction_band_eV": null}, {"charges": "0/-1", "above_valence_band_eV": 3.19, "below_conduction_band_eV": 4.08}]}, "structure": {"cell": {"a": 3.24, "b": 9.143, "c": 8.272, "beta": 101}, "sites": [["Li", "4e", 0.0087, 0.2324, 0.4826], ["Li", "4e", 0.2239, 0.0231, 0.8879], ["Li", "4e", 0.4076, 0.5729, 0.8671], ["B", "4e", 0.302, 0.1861, 0.2458], ["O", "4e", 0.1363, 0.1736, 0.7215], ["O", "4e", 0.2725, 0.0935, 0.1118], ["O", "4e", 0.4728, 0.1375, 0.4015]], "relaxed_in": "r²SCAN", "starting_structure": "a measured one from the Crystallography Open Database"}, "ground_state": {"method": "r²SCAN", "program": "our DFT code", "energy_above_hull_meV_per_atom": 0, "magnetic_order": "none"}, "notes_on_the_results": {"notes": ["Charges from +1 to −1 were calculated, in a supercell of 112 atoms whose images lie 9.5 Å apart. There, at one mean-value k-point, away from Γ, VASP relaxed eleven defect structures with PBEsol, and then, with r²SCAN, the best at each charge that the defect held. A relaxation stops, often at its first step in the second functional, once it is predicted to gain under 4 meV more in the first or 8 meV in the second, and that gain is counted. One that runs out of steps may have up to 50 meV left. The size correction (after Kumagai and Oba) uses a static permittivity of 5.3 to 8.5 by axis. Of three sites it is on the one that is lowest at a charge of −1, by 0.06 and 0.24 eV in PBEsol. Its other charges were started only there, and on another site its levels may differ.", "VASP then ran HSE06 on three of the defect's structures and on the perfect cell, with the atoms held. Those are the states that were stable in r²SCAN or might become so, and the hybrid hasn't tested any other charge. The valence-band top is the perfect cell's highest level, moved by r²SCAN's step from its k-point to the true top, and the gap of 7.3 eV is HSE06's by our DFT code.", "The level (0/−1) lies 3.19 eV above the valence-band top and 4.08 eV below the conduction-band bottom.", "At a charge of −1, it has 1 B at 1.40 Å and 5 Li at 1.92 to 2.12 Å, where O had 1 B at 1.39 Å and 4 Li at 1.93 to 2.01 Å. At a charge of 0, with one unpaired electron and 74% of the atoms' spin on one N, it has 1 B at 1.42 Å and 4 Li at 1.99 to 2.19 Å, where O had 1 B at 1.39 Å and 4 Li at 1.93 to 2.01 Å. At a charge of +1, with two unpaired electrons and 73% of the atoms' spin on one N, it has 1 B at 1.50 Å and 3 Li at 2.08 to 2.24 Å, where O had 1 B at 1.39 Å and 4 Li at 1.93 to 2.01 Å (of which 1 Li is now 2.34 Å away).", "Where a closed shell's last filled and first empty orbitals lay close in energy and were at least partly localised, our DFT code relaxed it in r²SCAN both without spin and as a triplet. For the charge of +1, where they lay 0.21 eV apart, the triplet was then relaxed in VASP too, and there it lies 0.62 eV lower than the closed shell, and so takes its place. Our DFT code then ran HSE06 on both spins, each held at its own structure in r²SCAN. The higher spin's energy is VASP's for the closed shell plus our DFT code's difference, and its atoms' spins are our DFT code's, by Hirshfeld's partition. In HSE06 the triplet at +1 is 1.08 eV lower than the closed shell, and takes its place. No state with opposed spins and no net moment was sought.", "Each charge's spin was chosen at a k-point that splits degenerate levels, and in PBEsol unless another came close there or a triplet was run as above, so a higher one may be the true one. Only the nearest neighbours are listed, so longer bonds may be left out.", "In the study in r²SCAN, the last hole at a charge of +1 is bound hardly more deeply, if at all, than one that traps itself in the perfect crystal, which gains 0.97 eV with its self-interaction avoided. So it may belong or pass to the host, and that charge may not be stable. HSE06 often makes so wide a gap too narrow, by a few tenths of an eV or, in the widest, by over 2 eV, so levels may lie further from one edge or both than is given, and one just inside the true gap may be missed.", "With two or more holes, this defect may have a lower structure than the search found, since the atoms around it can then bond or move in more ways than were tried. So the values that this is likeliest to change aren't given, and the others are for the structures that were found."]}, "run_times": {"this_property": ["Our DFT code, r²SCAN single point (28 atoms, 48 k-points): 10 s on 4 vCPUs (AMD EPYC).", "Our DFT code, HSE06 single point (28 atoms, 20 k-points): 38 s on 16 vCPUs (AMD EPYC).", "Our DFT code, r²SCAN single point with band energies (28 atoms, 108 k-points, bands at 4 k-points): 7 s on 16 vCPUs (AMD EPYC).", "Our DFT code, r²SCAN DFPT Γ-point phonons, permittivity and Born charges with their ground state (28 atoms, 48 k-points, further k-points of its own for the field's response): 37 s on 16 vCPUs (AMD EPYC).", "pydefect, finite-size charge corrections, 15 runs: 2 to 4 s each on 4 vCPUs (AMD EPYC), summing to 37 s.", "Our DFT code, r²SCAN relaxation of a supercell's atoms, to compare its spins, 2 runs (112 atoms, 1 k-point): 2.1 min (2 steps) and 8.4 min (spin-polarised, 5 steps) on 4 vCPUs (Intel Xeon).", "Our DFT code, HSE06 single point of a supercell, to compare its spins, 2 runs (112 atoms, 1 k-point): 5.7 min and 7.9 min (spin-polarised) on 4 vCPUs (Intel Xeon).", "Its runs, timed or not, include those on the perfect crystal, and the semilocal search for the defect's structures."]}}